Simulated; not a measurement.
{"formula": "Rb2SnO2S", "space_group": "Cmcm", "property": "orbital make-up of the electronic states", "method": {"name": "r²SCAN, with Löwdin's projections of the states", "program": "our DFT code", "known_error": "In our tests on 61 crystals, our DFT code and VASP agreed within 0.05 eV on a centre and 1 point on a share nine times in ten, but another choice of orbitals often changes a share by 10 to 60% of itself, and typically moves a centre by 0.1 eV, or by 0.3 for an early metal's d and 0.7 for a metal's p."}, "notes": ["Our DFT code projects the states on free atoms' orbitals, made orthogonal by Löwdin's method, and our own script averages over energy, so counts and shares are approximate.", "A shell's centre is the mean energy of the middle 80% of its filled states, over all its element's atoms, and its marks are the means around their 10% and 90% points. Its count includes its share of the bonds, so a formally empty shell has one too.", "Energies are from the valence-band top, and states are counted down to −12 eV, or −17 for Rb 4p and Sn 5s. A shell may have gaps between its marks, so its centre is a mean and needn't be a level. Weight in a distant band can pull a mark far out, and the centre too.", "The shares of the highest filled and the lowest empty state are means over any states that are degenerate with them. Those within 0.3 eV can differ, since a flatter band nearby can outweigh that state.", "These states are calculated without spin–orbit coupling, which would split Rb 4p and Sn 5p.", "The remaining notes are on the crystal's structure and ground state.", "The gap in r²SCAN is typically 20 to 30% too narrow, by our tests."], "caution": "Some of these results are doubtful; see the notes after them.", "values": {"filled_shells": {"Rb 4p": {"electrons_per_atom": 6.0, "centre_eV": -10.04, "lower_mark_eV": -10.4, "upper_mark_eV": -9.8}, "Sn 5s": {"electrons_per_atom": 0.8, "centre_eV": -6.1, "lower_mark_eV": -9.8, "upper_mark_eV": -5.1}, "Sn 5p": {"electrons_per_atom": 1.2, "centre_eV": -3.89, "lower_mark_eV": -10.8, "upper_mark_eV": -1.8}, "O 2p": {"electrons_per_atom": 5.1, "centre_eV": -2.07, "lower_mark_eV": -4.7, "upper_mark_eV": -0.8}, "S 3p": {"electrons_per_atom": 5.1, "centre_eV": -0.83, "lower_mark_eV": -2.9, "upper_mark_eV": -0.2}}, "shares_within_0.3_eV_of_the_valence_band_top_percent": {"S 3p": 84, "O 2p": 11, "Sn 5p": 1, "the rest": 4}, "shares_within_0.3_eV_of_the_conduction_band_bottom_percent": {"Sn 5s": 18, "O 2p": 14, "S 3p": 7, "Sn 5p": 3, "the rest": 58}, "shares_of_the_highest_filled_state_percent": {"S 3p": 86, "O 2p": 11, "Sn 5p": 1, "the rest": 2}, "shares_of_the_lowest_empty_state_percent": {"Sn 5s": 16, "O 2p": 12, "S 3p": 5, "Sn 5p": 3, "the rest": 64}}, "structure": {"cell": {"a": 10.778, "b": 8.591, "c": 5.841}, "sites": [["Rb", "8g", 0.1762, 0.1664, 0.25], ["Sn", "4c", 0, 0.5665, 0.25], ["O", "8e", 0.3756, 0, 0], ["S", "4c", 0, 0.8427, 0.25]], "relaxed_in": "r²SCAN", "starting_structure": "a calculated one, made by putting other elements into a structure from the Materials Project or the Crystallography Open Database and relaxing it with the learned potential PET-OMat"}, "ground_state": {"method": "r²SCAN", "program": "our DFT code", "energy_above_hull_meV_per_atom": 0, "magnetic_order": "none"}, "notes_on_the_results": {"notes": ["What a shell has below the lowest energy that is counted, as in the 2s bands of N, O and F, is left out, so its count can be short. That limit may run through a band here, so the marks and centres of Sn 5p may depend on it.", "The highest energy at which Rb 4p holds most of the states is −9.69 eV, and the next band begins 3.05 eV above that.", "The rest of the states lies in shells that aren't named, such as most elements' outer s, or in no orbital, as between the atoms. At the conduction-band bottom it is so large that the named shells are a poor description. Most metals' empty p shells aren't projected on, so their neighbours' counts and shares take in part of that weight."]}, "run_times": {"this_property": ["Our DFT code, r²SCAN single point with density of states (12 atoms, 80 k-points, 810-point k-mesh for the density of states): 34 s on 16 vCPUs (Intel Xeon)."]}}